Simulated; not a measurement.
{"formula": "AgAlO2", "space_group": "Pna2_1", "property": "point defect", "of": {"defect": "C on O's site", "site": ["O", "4a", 0.1217, 0.1735, 0.4355]}, "method": {"name": "HSE06 supercell at one k-point, with the atoms held where r²SCAN left them after a search in PBEsol, and corrected for its size", "program": "VASP 6.6.1, with our DFT code for the band gap and the permittivities, and pydefect 0.10.1 for the correction", "known_error": "Only two deep acceptors' levels were checked, which were 0.06 and 0.13 eV deeper than measured."}, "notes": ["Only the nearest neighbours are listed, so longer bonds may be left out.", "The remaining notes are on the crystal's structure and ground state.", "A real form can lie above another if it is made at high pressure or temperature. DFT can also misrank two forms, as r²SCAN puts rutile above anatase, and hcp Co above bcc.", "r²SCAN puts Cu's and Ag's filled d levels too high, so such a compound's gap is typically 0.8 to 1.5 eV too narrow, and can close."], "values": {"host_band_gap_eV": 2.39, "stable_charges": [1, 0, -1], "transition_levels": [{"charges": "+1/0", "above_valence_band_eV": 1.19, "below_conduction_band_eV": 1.2}, {"charges": "0/-1", "above_valence_band_eV": 2.03, "below_conduction_band_eV": 0.36}]}, "structure": {"cell": {"a": 5.395, "b": 6.97, "c": 5.417}, "sites": [["Ag", "4a", 0.053, 0.135, 0], ["Al", "4a", 0.0643, 0.6245, -0.0002], ["O", "4a", 0.0313, 0.5682, 0.3145], ["O", "4a", 0.1217, 0.1735, 0.4355]], "relaxed_in": "r²SCAN", "starting_structure": "a measured one from the Crystallography Open Database"}, "ground_state": {"method": "r²SCAN", "program": "our DFT code", "energy_above_hull_meV_per_atom": 83, "magnetic_order": "none"}, "notes_on_the_results": {"notes": ["Charges from +2 to −2 were calculated, in a supercell of 64 atoms whose images lie 10.3 Å apart. There, at one mean-value k-point, away from Γ, VASP relaxed 15 defect structures with PBEsol, and then, with r²SCAN, the best at each charge that the defect held. A relaxation stops, often at its first step in the second functional, once it is predicted to gain under 4 meV more in the first or 8 meV in the second, and that gain is counted. One that runs out of steps may have up to 50 meV left. The size correction (after Kumagai and Oba) uses a static permittivity of 7.6 to 9.8 by axis. Of two sites it is on the one that is lowest at a charge of −2, by 0.11 eV in PBEsol. Its other charges were started only there, and on another site its levels may differ.", "VASP then ran HSE06 on four of the defect's structures and on the perfect cell, with the atoms held. Those are the states that were stable in r²SCAN or might become so, and the hybrid hasn't tested any other charge. The valence-band top is the perfect cell's highest level, moved by r²SCAN's step from its k-point to the true top, and the gap of 2.4 eV is HSE06's by our DFT code.", "As the Fermi level rises through the gap, the defect's charge goes from +1 to 0, then −1. (+1/0) lies 1.19 eV above the valence-band top and 1.20 eV below the conduction-band bottom. (0/−1) lies 2.03 eV above the valence-band top and 0.36 eV below the conduction-band bottom.", "Counting from the valence-band top, the study from r²SCAN's energies, in the same gap, has (+2/+1) at 0.40 eV; (+1/0) at 1.42 eV; (0/−1) at 2.18 eV.", "At a charge of −1, with one unpaired electron and 49% of the atoms' spin on one C and one Ag, it has 2 Al at 1.93 Å and 3 Ag at 2.09 to 2.45 Å, where O had 2 Al at 1.76 Å and 2 Ag at 2.37 to 2.40 Å, and lies 0.3 Å off the site. At a charge of 0, it has 2 Al at 1.95 Å and 3 Ag at 2.08 to 2.40 Å, where O had 2 Al at 1.76 Å and 2 Ag at 2.37 to 2.40 Å, and lies 0.3 Å off the site. At a charge of +1, with one unpaired electron and 67% of the atoms' spin on one C and one Ag, it has 2 Al at 1.99 Å and 3 Ag at 2.10 to 2.33 Å, where O had 2 Al at 1.76 Å and 2 Ag at 2.37 to 2.40 Å, and lies 0.3 Å off the site.", "The remaining notes are on the crystal's structure and ground state.", "The crystal lies 83 meV per atom above another structure of this formula, a measured one (COD 1509232) in space group P6_3/mmc."]}, "run_times": {"this_property": ["Our DFT code, r²SCAN single point (16 atoms, 54 k-points): 9 s on 4 vCPUs (AMD EPYC).", "Our DFT code, HSE06 single point (16 atoms, 90 k-points): 58 s on 16 vCPUs (AMD EPYC).", "Our DFT code, r²SCAN single point with band energies (16 atoms, 108 k-points, bands at 4 k-points): 19 s on 4 vCPUs (AMD EPYC).", "Our DFT code, r²SCAN DFPT Γ-point phonons, permittivity and Born charges with their ground state (16 atoms, 96 k-points, further k-points of its own for the field's response): 84 s on 16 vCPUs (AMD EPYC).", "pydefect, finite-size charge corrections, 18 runs: 2 to 3 s each on 4 vCPUs (AMD EPYC), summing to 50 s.", "Its runs, timed or not, include those on the perfect crystal, and the semilocal search for the defect's structures."]}}